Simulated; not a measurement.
{"formula": "Ba2SiSe4", "space_group": "P2_1/m", "property": "vacancy", "of": {"defect": "Si vacancy", "charge": 0}, "method": {"name": "r²SCAN+rVV10 supercell, relaxed in a fixed cell", "program": "dft", "known_error": "In 25 pure metals the vacancy's energy was 0.3 eV from the measured one on average and up to 1.1 eV off, and five vacancies other than O's in compounds with a gap were 0.2 to 1.1 eV too low; no alloy or metallic compound was checked, and of magnetic compounds only two oxides, whose O vacancies were 0.3 and 0.9 eV too high."}, "notes": ["It is in a supercell of 84 atoms that repeats every 14.1 Å.", "In the compound the chemical potential of Si is at most its element's, and wherever it is lower, the vacancy costs less by as much.", "Only the neutral defect was calculated, though in a crystal with a gap a charged one may cost less.", "The remaining notes are on the crystal's structure and ground state.", "The gap in r²SCAN+rVV10 is typically 20 to 30% too narrow, by our tests."], "caution": "Some of these results are doubtful; see the notes after them.", "values": {"formation_energy_with_its_atom_put_in_its_element_eV": 3.82, "element_as": "Si (space group Fd-3m)", "change_of_net_moment_muB": 0.0}, "structure": {"cell": {"a": 6.878, "b": 7.03, "c": 9.194, "beta": 109.24}, "sites": [["Ba", "2e", 0.2088, 0.25, 0.0415], ["Ba", "2e", 0.2956, 0.25, 0.5813], ["Si", "2e", 0.8007, 0.25, 0.2148], ["Se", "2e", 0.589, 0.25, 0.3595], ["Se", "2e", 0.6444, 0.25, 0.9534], ["Se", "4f", 0.0112, 0.5052, 0.277]], "relaxed_in": "r²SCAN+rVV10", "starting_structure": "a calculated one from the Materials Project"}, "ground_state": {"method": "r²SCAN+rVV10", "program": "dft", "energy_above_hull_meV_per_atom": 0, "magnetic_order": "none"}, "notes_on_the_results": {"notes": ["With no atom moved, it would take 6.20 eV in a run without spin, and perhaps far less with spin.", "Relaxing moves the nearest atoms: 4 Se by between 1.04 Å inwards and 0.31 Å outwards. That counts only the distance from the site, and the whole move is up to 1.58 Å. The distances that shorten by 0.4 Å or more, to under 3.6 Å, are 1 Se–Se from 3.59 to 2.35 Å and 1 Se–Se from 3.70 to 2.36 Å.", "The crystal's gap in r²SCAN+rVV10 is 2.76 eV, and the vacancy leaves 2.0 electrons in it, about 0.4 eV above the valence band, and 2.0 empty states in it, about 1.7 eV above the valence band, and 2.0 empty states in it, about 2.3 eV above the valence band. Further filled levels lie up to about 0.1 eV above the valence band.", "A learned potential (PET-OMat) gave DFT its first guess. It also pushed the atoms around this vacancy to look for other minima, and the lowest that it reached in that way led DFT to the form that counts. Such a search can miss a still lower one. Nine further starting structures for DFT had a new bond or two between the vacancy's anions, or one anion moved into the empty site. Those gave no clearly lower form. Also relaxed: the same site from a starting structure with an anion in the empty site, 0.04 eV higher (its largest move is Se's 2.37 Å, its shortest new contact is Se–Se at 2.42 Å and its highest filled level lies about 0.5 eV above the valence band); the same site from a starting structure with an anion in the empty site, 0.08 eV higher (its largest move is Se's 1.30 Å, its shortest new contact is Se–Se at 2.37 Å and its highest filled level lies about 0.3 eV above the valence band); the same site from a starting structure with bonded anions, 0.20 eV higher (its largest move is Se's 0.87 Å and its shortest new contact is Se–Se at 2.40 Å); the same site from a starting structure with bonded anions, 0.78 eV higher; the same site from its first guess, 0.86 eV higher.", "The remaining notes are on the crystal's structure and ground state.", "Learned potentials relaxed some other structures of this formula and put them higher, and DFT didn't calculate them, so one may still be lower."]}, "run_times": {"this_property": ["The learned potential PET-OMat, relaxations of a supercell with a vacancy (83 atoms, 1 defect position): 76 s on 16 vCPUs (AMD EPYC).", "r²SCAN+rVV10 relaxation in a fixed cell, 16 runs (4 k-points): from 34 s (83 atoms, 7 steps) to 5.9 min (83 atoms, 11 steps) on 16 vCPUs, summing to 32 min.", "r²SCAN+rVV10 single point, 28 runs (83 atoms): from 36 s to 2.3 min (both of those: 4 k-points, spin-polarised) on 16 vCPUs, summing to 34 min.", "r²SCAN+rVV10 single point, 2 runs (14 atoms): 14 s (24 k-points) and 21 s (48 k-points) on 4 vCPUs (Intel Xeon 6975P-C).", "Together these used 18 vCPU-hours.", "Its runs, timed or not, include those on the perfect crystal, but not any shared ones behind its element's energy."]}}